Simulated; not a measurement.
{"title": "The resistivity that dilute C adds to Al4Ca", "method": "Plane-wave PAW DFT in our DFT code, at 570 eV with a Fermi–Dirac smearing of 0.1 eV. In a small cell of 80 sites, r²SCAN relaxed each defect from one or more shaken starts with no symmetry, and the lowest end was searched for lower electronic and magnetic states in each functional but LAK, which is run without spin, and only where r²SCAN finds no moment. A moment that gains under 0.01 eV is dropped. That form, and up to two within 0.2 eV of it, were then relaxed with their symmetry held in a large cell of 180 sites at the crystal's own lattice, which chose between them. The resistivity is that of a lone defect in the infinite metal, to all orders in the large cell's self-consistent potential (on 3×3×3 k-points), and is averaged over its equivalent sites and orientations. One at.% is one defect for each 100 of the crystal's atoms. At the Al site 4d, a separate search in that small cell began with the guest in holes beside the empty site, or in the place of an unlike neighbour that had moved onto it. A few of its lowest new ends were further starts, and were ranked in the large cell too. One is taken if it's lower by about 0.02 eV or more. PBEsol, RPBE and LAK take the same structure, scaled to their own volume of the crystal. It's the cold, dilute limit, with no phonons, clusters or Kondo effect, and with no spin–orbit coupling unless that is named.", "our tests": "In our r²SCAN tests on about ten symmetric defects in six good metals, a denser mesh or a smearing of 0.04 eV changed the resistivity by at most 2%, and a cell of half the size by at most 4% (or 5% for one very weak scatterer). On 28 impurities' places, about twice as many fresh starts of the same kinds found nothing lower by more than about 0.01 eV, but other kinds of start often did. The functionals' spread is no bound on the error. Every guest between the sites also had a separate search, which began with it in a host atom's place. That found a lower form for about one in twelve, all in compounds, and their records give that form or tell of it. About half of all the guests between the sites also had a wider search in VASP, which led to a form lower than ours for about 4% of them, so some of the rest probably have one too. Where H, B, C, N, O, F, P, S, Cl or Ar stands for a host atom, it was also searched from farther off that site. That found a lower form or pair at about one site in five, as their records say. Other guests had that search only in a few roomy hosts. About 600 of the searched sites also had a wider search in VASP, which led to a still lower form or pair at about 4% of them, so some of the rest probably have one too.", "lab check": "This method passed its lab check on elemental metals. The main method differed from the measured residual resistivities of 67 solutes and vacancies, in 12 elemental metals, by 30% on average, where our limit for passing is 35%. The 6 vacancies were off by a factor of 1.6 on average (5 too high), and the 12 solutes in cobalt by a factor of 1.6 on average (11 too low). The worst was a magnetic solute, too low by a factor of 4.9 in r²SCAN, but within a quarter in three other functionals. The main method differed from 6 less certain values, among them Ru's only two, by a factor of 2.3 on average. We found no measurement for Rh, Ir or a compound.", "host": {"formula": "Al4Ca", "structure": "space group I4/mmm", "space group": "I4/mmm (139)", "a, b and c in r²SCAN, Å": [4.331, 4.331, 11.203]}, "defects": [{"defect": "C between the sites", "the added resistivity in the dilute limit, in µΩ·cm per at.%, as a mean over directions": {"r²SCAN": 56.3, "PBEsol": 48.6, "RPBE": 52.7, "LAK": 58.5}, "the methods' range, as % of their mean": 18, "that resistivity along each axis, in r²SCAN": {"a": 37.2, "c": 94.6}, "that resistivity from the small cell, in r²SCAN": {"relaxed": 55.0}, "the relaxed defect, in r²SCAN": {"nearest atoms' distances from it, Å (and those of their sites in the perfect crystal)": ["2 Al at 1.92 (1.53)", "2 Al at 1.99 (2.16)"], "largest move of a host atom, Å": 0.4, "swelling of the crystal at a fixed number of sites, Å³, from the stress": 9.8}, "search": {"starts": 7, "of which ended in this form": 2, "next lowest ends, in r²SCAN": [{"eV higher, in the large cell": 0.04, "nearest atoms": {"Al": 3}, "shortest distance, Å": 1.94}, {"eV higher, in the small cell": 0.89, "nearest atoms": {"Al": 5}, "shortest distance, Å": 1.93}, {"eV higher, in the small cell": 1.19, "nearest atoms": {"Al": 2}, "shortest distance, Å": 1.84}]}, "doubts": ["Some of these results are doubtful; see the notes after them."], "notes_on_the_results": {"doubts": ["Even the large cell's outer half moves by 0.04 Å (rms), where under 0.01 is usual, so the defect's resistivity and energy may depend on the cell."]}}, {"defect": "C begun on the Ca site, with a host atom displaced", "the added resistivity in the dilute limit, in µΩ·cm per at.%, as a mean over directions": {"r²SCAN": 84.3, "PBEsol": 69.0, "RPBE": 76.6, "LAK": 88.1}, "the methods' range, as % of their mean": 24, "that resistivity along each axis, in r²SCAN": {"a": 45.8, "c": 161.0}, "that resistivity from the small cell, in r²SCAN": {"relaxed": 84.2, "with the host's atoms left on their sites": 46.1}, "the relaxed defect, in r²SCAN": {"nearest atoms' distances from it, Å (and those of their sites in the perfect crystal)": ["1 Al at 1.97 (1.76)", "2 Al at 1.98 (2.19)", "1 Al at 2.00 (5.65)"], "largest move of a host atom, Å": 3.67, "distance from the site's middle, Å": 2.24, "swelling of the crystal at a fixed number of sites, Å³, from the stress": -23.9}, "search": {"starts": 10, "of which ended in this form": 1, "next lowest ends, in r²SCAN": [{"eV higher, in the large cell": 0.05, "nearest atoms": {"Al": 4}, "shortest distance, Å": 1.98}, {"eV higher, in the large cell": 0.1, "nearest atoms": {"Al": 3, "Ca": 1}, "shortest distance, Å": 1.92}, {"eV higher, in the small cell": 0.11, "nearest atoms": {"Al": 4}, "shortest distance, Å": 1.96}]}, "doubts": ["Some of these results are doubtful; see the notes after them."], "notes_on_the_results": {"doubts": ["A host atom has moved 3.67 Å from its site, so the name says only how the defect began, and the method is less reliable for it.", "Even the large cell's outer half moves by 0.04 Å (rms), where under 0.01 is usual, so the defect's resistivity and energy may depend on the cell."]}}, {"defect": "C begun on the Al site 4d, with a host atom displaced", "the added resistivity in the dilute limit, in µΩ·cm per at.%, as a mean over directions": {"r²SCAN": 70.1, "PBEsol": 59.4, "RPBE": 63.8, "LAK": 73.4}, "the methods' range, as % of their mean": 21, "that resistivity along each axis, in r²SCAN": {"a": 46.9, "c": 116.0}, "that resistivity from the small cell, in r²SCAN": {"relaxed": 70.0, "with the host's atoms left on their sites": 44.0}, "the relaxed defect, in r²SCAN": {"nearest atoms' distances from it, Å (and those of their sites in the perfect crystal)": ["1 Al at 1.96 (1.71)", "1 Al at 1.97 (2.16)", "1 Al at 1.98 (3.52)", "1 Al at 1.99 (2.19)"], "largest move of a host atom, Å": 1.79, "distance from the site's middle, Å": 1.37, "swelling of the crystal at a fixed number of sites, Å³, from the stress": -14.2}, "search": {"starts": 7, "of which ended in this form": 6, "next lowest ends, in r²SCAN": [{"eV higher, in the large cell": 0.14, "nearest atoms": {"Al": 5}, "shortest distance, Å": 2.03}]}, "doubts": ["Some of these results are doubtful; see the notes after them."], "notes_on_the_results": {"doubts": ["A host atom has moved 1.79 Å from its site, so the name says only how the defect began, and the method is less reliable for it.", "Even the large cell's outer half moves by 0.04 Å (rms), where under 0.01 is usual, so the defect's resistivity and energy may depend on the cell."]}}, {"defect": "C bound to a vacancy on the Al site 4e", "the added resistivity in the dilute limit, in µΩ·cm per at.%, as a mean over directions": {"r²SCAN": 60.0, "PBEsol": 52.8, "RPBE": 58.1, "LAK": 61.7}, "the methods' range, as % of their mean": 15, "that resistivity along each axis, in r²SCAN": {"a": 34.7, "c": 111.0}, "that resistivity from the small cell, in r²SCAN": {"relaxed": 59.8, "with the host's atoms left on their sites": 42.9}, "the relaxed defect, in r²SCAN": {"nearest atoms' distances from it, Å (and those of their sites in the perfect crystal)": ["1 Al at 2.03 (2.57)", "1 Al at 2.04 (2.09)", "2 Al at 2.07 (2.88)"], "largest move of a host atom, Å": 0.88, "distance from the site's middle, Å": 0.91, "swelling of the crystal at a fixed number of sites, Å³, from the stress": -24.8}, "search": {"starts": 6, "of which ended in this form": 3, "next lowest ends, in r²SCAN": [{"eV higher, in the large cell": 0.21, "nearest atoms": {"Al": 5}, "shortest distance, Å": 2.1}, {"eV higher, in the small cell": 0.44, "nearest atoms": {"Al": 4}, "shortest distance, Å": 1.99}]}, "doubts": ["Some of these results are doubtful; see the notes after them."], "notes_on_the_results": {"doubts": ["A host atom has moved 0.88 Å from its site, so the name says only how the defect began, and the method is less reliable for it.", "Even the large cell's outer half moves by 0.04 Å (rms), where under 0.01 is usual, so the defect's resistivity and energy may depend on the cell."]}}], "where it sits": {"about": "Each place's energy over the lowest one's, in eV, with any host atom that it replaces returned to the crystal. Vibrations are left out, and this doesn't say how much dissolves. The energies depend on the host's chemical potentials, and are given at the two outer bounds, where one of its own point defects costs nothing. A compound that forms a second phase first can stop an eV or more short of either. A functional is left out if those defects lack it, or if in it they would form by themselves. A place that is lowest at both bounds is lowest at any composition, and otherwise these don't settle it.", "at the bound that is rich in Al": {"between the sites": {"r²SCAN": 0.0, "PBEsol": 0.19, "RPBE": 0.0}, "begun on the Ca site, with a host atom displaced": {"r²SCAN": 0.44, "PBEsol": 0.0, "RPBE": 0.11}, "begun on the Al site 4d, with a host atom displaced": {"r²SCAN": 0.81, "PBEsol": 0.73, "RPBE": 0.66}, "bound to a vacancy on the Al site 4e": {"r²SCAN": 0.46, "PBEsol": 0.27, "RPBE": 0.33}}, "at the bound that is rich in Ca": {"between the sites": {"r²SCAN": 0.26, "PBEsol": 0.43, "RPBE": 0.31}, "begun on the Ca site, with a host atom displaced": {"r²SCAN": 3.57, "PBEsol": 2.33, "RPBE": 2.98}, "begun on the Al site 4d, with a host atom displaced": {"r²SCAN": 0.35, "PBEsol": 0.45, "RPBE": 0.33}, "bound to a vacancy on the Al site 4e": {"r²SCAN": 0.0, "PBEsol": 0.0, "RPBE": 0.0}}, "halfway between those": {"between the sites": {"r²SCAN": 0.0, "PBEsol": 0.17, "RPBE": 0.0}, "begun on the Ca site, with a host atom displaced": {"r²SCAN": 1.88, "PBEsol": 1.03, "RPBE": 1.39}, "begun on the Al site 4d, with a host atom displaced": {"r²SCAN": 0.46, "PBEsol": 0.45, "RPBE": 0.34}, "bound to a vacancy on the Al site 4e": {"r²SCAN": 0.1, "PBEsol": 0.0, "RPBE": 0.01}}}, "series": ["The resistivity of C between the sites in conductors for wiring", "The resistivity of foreign atoms between the sites of Al4Ca", "The resistivity of C in place of an atom in conductors for wiring", "The resistivity of foreign atoms on the Ca site of Al4Ca", "The resistivity of foreign atoms on the Al site 4d of Al4Ca", "The resistivity of foreign atoms on the Al site 4e of Al4Ca"], "structures, in r²SCAN": {"crystal": {"primitive vectors, Å": [[-4.331, 0.0, 0.0], [0.0, 4.331, 0.0], [2.1655, -2.1655, -5.6017]], "atoms, Å": ["Ca 0 0 0", "Al -2.1655 0 -2.8009", "Al -2.1655 2.1655 -1.2737", "Al 0 0 -4.3281", "Al 0 2.1655 -2.8009"], "supercell, in primitive vectors": [[2, -1, -2], [-1, 2, -2], [1, 4, 2]]}, "C between the sites": {"place in the crystal, Å": [1.083, -1.083, -2.801], "nearest atoms, from there": ["C 0 0 0", "Al -1.359 -1.359 0", "Al 1.359 1.359 0", "Al -1.101 1.101 -1.232", "Al 1.101 -1.101 1.232", "Ca -1.014 1.014 2.409", "Ca 1.014 -1.014 -2.409", "Al -3.446 0.936 -0.003", "Al -0.936 3.446 -0.003", "Al 0.936 -3.446 0.003", "Al 3.446 -0.936 0.003", "Al -3.375 -1.201 1.562", "Al -1.201 -3.375 -1.562", "Al 1.201 3.375 1.562", "Al 3.375 1.201 -1.562", "Al -1.042 1.042 -3.879", "Al 1.042 -1.042 3.879", "Ca -3.311 -1.107 -2.802", "Ca -1.107 -3.311 2.802", "Ca 1.107 3.311 -2.802", "Ca 3.311 1.107 2.802", "Al -3.183 3.183 1.442", "Al 3.183 -3.183 -1.442", "Al -3.356 -3.356 0", "Al 3.356 3.356 0"]}, "C begun on the Ca site, with a host atom displaced": {"place in the crystal, Å": [0.0, 0.0, 0.0], "nearest atoms, from there": ["Al 0 0.634 0.43", "C 0 1.974 -1.051", "Al -1.394 -1.9 1.431", "Al 1.394 -1.9 1.431", "Al -2.002 -2.023 -1.131", "Al 2.002 -2.023 -1.131", "Al -1.974 2.105 -1.164", "Al 1.974 2.105 -1.164", "Al -2.247 2.196 1.403", "Al 2.247 2.196 1.403", "Al 0 1.925 2.919", "Al 0 -2.186 -2.857", "Al -2.182 -0.02 -2.862", "Al 2.182 -0.02 -2.862", "Al 0 2.107 -3.017", "Al -2.265 0.067 2.921", "Al 2.265 0.067 2.921", "Al 0 -0.699 4.026", "Ca -4.224 0.017 0.036", "Ca 4.224 0.017 0.036", "Ca 0 4.31 0.096", "Ca 0 -4.395 -0.027", "Al 0 -0.056 -4.406", "Al 4.093 -2.146 2.719", "Al -4.093 -2.146 2.719", "Al -4.168 2.128 -2.78", "Al 4.168 2.128 -2.78"]}, "C begun on the Al site 4d, with a host atom displaced": {"place in the crystal, Å": [-2.165, 0.0, -2.801], "nearest atoms, from there": ["Al -0.033 0.751 0.429", "C 1.031 -0.889 0.118", "Al -0.08 -2.054 1.258", "Al 2.149 0.104 -1.193", "Al -2.15 0.127 -1.375", "Ca 0.038 -2.046 -2.319", "Al -2.185 2.292 0.116", "Al -2.397 -2.109 0.009", "Al 2.085 2.425 0.074", "Al 2.38 -2.306 0.048", "Ca 2.217 -0.099 2.578", "Ca 0.003 2.256 -2.722", "Ca -2.308 -0.02 2.793", "Al 0.007 2.063 3.575", "Al -0.032 4.136 0.151", "Al 2.093 -0.017 -3.852", "Al -4.411 0.003 0.025", "Al 0.018 -2.098 3.898", "Al 0.085 -4.45 0.037", "Al -2.149 0.024 -3.952", "Al 4.513 -0.108 0.009", "Al 4.302 2.119 1.483", "Al -2.127 -4.308 -1.472", "Al -2.138 4.38 -1.5", "Al -4.377 2.175 1.557", "Al 2.228 -4.367 -1.519", "Al 2.106 4.472 -1.51"]}, "C bound to a vacancy on the Al site 4e": {"place in the crystal, Å": [-2.165, 2.165, -1.274], "nearest atoms, from there": ["C 0 -0.902 0.139", "Al 1.469 0.02 -0.987", "Al -1.469 0.02 -0.987", "Al 0 -0.124 2.012", "Al 0 -2.322 -1.329", "Al 0 2.328 -1.462", "Ca 2.109 -2.279 1.226", "Ca -2.109 -2.279 1.226", "Ca 2.209 2.311 1.306", "Ca -2.209 2.311 1.306", "Al -4.043 0.016 -0.096", "Al 4.043 0.016 -0.096", "Al 2.136 -1.945 -2.872", "Al -2.136 -1.945 -2.872", "Al 2.169 1.995 -2.9", "Al -2.169 1.995 -2.9", "Ca 0 0.023 -4.263", "Al 0 1.995 3.831", "Al -2.035 -0.055 3.891", "Al 2.035 -0.055 3.891", "Al 0 4.44 0.04", "Al 0 -2.101 3.947", "Al 0 -4.557 0.023", "Al -4.289 -0.004 2.476", "Al 4.289 -0.004 2.476", "Al -2.142 -4.309 -1.533", "Al 2.142 -4.309 -1.533"]}}, "run_times": ["r²SCAN relaxation of the perfect crystal in our DFT code (5 atoms): 16 s on 8 vCPUs (Intel Xeon).", "r²SCAN relaxations from several starts, without symmetry, in our DFT code, 5 runs (80 to 81 atoms): 260 to 2,587 s each on 16 vCPUs (AMD EPYC, Intel Xeon, Intel Xeon 6975P-C, Intel Xeon Platinum 8488C).", "r²SCAN relaxation in our DFT code, 10 runs (180 to 181 atoms): 184 to 1,237 s each on 16 vCPUs (AMD EPYC, Intel Xeon, Intel Xeon 6975P-C).", "r²SCAN search for lower electronic states in our DFT code, 4 runs (80 to 81 atoms): 156 to 612 s each on 16 vCPUs (AMD EPYC, Intel Xeon).", "PBEsol stresses of the perfect crystal, for its volume, in our DFT code (5 atoms): 29 s on 8 vCPUs (AMD EPYC).", "PBEsol search for lower electronic states in our DFT code, 4 runs (80 to 81 atoms): 117 to 379 s each on 16 vCPUs (AMD EPYC, Intel Xeon, Intel Xeon Platinum 8375C).", "RPBE stresses of the perfect crystal, for its volume, in our DFT code (5 atoms): 29 s on 8 vCPUs (AMD EPYC).", "RPBE search for lower electronic states in our DFT code, 4 runs (80 to 81 atoms): 121 to 525 s each on 16 vCPUs (AMD EPYC, AMD EPYC 9755, Intel Xeon).", "r²SCAN residual resistivity in our DFT code, 11 runs (80 to 181 atoms): 95 to 837 s each on 16 vCPUs (AMD EPYC, AMD EPYC 9755, Intel Xeon, Intel Xeon 6975P-C).", "PBEsol residual resistivity in our DFT code, 4 runs (180 to 181 atoms): 182 to 614 s each on 16 vCPUs (AMD EPYC, Intel Xeon).", "RPBE residual resistivity in our DFT code, 4 runs (180 to 181 atoms): 366 to 768 s each on 16 vCPUs (AMD EPYC, Intel Xeon 6975P-C).", "LAK stresses of the perfect crystal, for its volume, in our DFT code (5 atoms): 31 s on 8 vCPUs (AMD EPYC).", "LAK residual resistivity in our DFT code, 4 runs (180 to 181 atoms): 278 to 592 s each on 16 vCPUs (AMD EPYC, Intel Xeon, Intel Xeon 6975P-C).", "r²SCAN single point on the perfect supercell in our DFT code, 2 runs (80 to 180 atoms): 20 to 35 s each on 16 vCPUs (AMD EPYC).", "PBEsol single point on the perfect supercell in our DFT code (180 atoms): 28 s on 16 vCPUs (AMD EPYC).", "RPBE single point on the perfect supercell in our DFT code (180 atoms): 30 s on 16 vCPUs (AMD EPYC).", "r²SCAN stresses of the perfect crystal, for its volume, in our DFT code (5 atoms): 29 s on 8 vCPUs (AMD EPYC)."]}